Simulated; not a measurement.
{"material": "amorphous Ho₀.₉Zr₀.₁O₁.₁₃N₀.₂₈ on GaN", "family": "amorphous insulators on GaN and silicon carbide", "design": {"channel": "GaN", "host": "Ho", "guest": "Zr", "share": 0.1, "nitrogen": 0.2}, "what": "one cell of amorphous Ho₀.₉Zr₀.₁O₁.₁₃N₀.₂₈", "formula": "Ho37Zr4N11O47", "method": "Quenched from the melt with the learned potential PET-MAD, which also gave the vibrations, and relaxed with its cell in r²SCAN (our DFT code). The gap with vibrations is from one snapshot, so its difference from the gap at rest is noisy. A gap is at Γ. It passes over one filled level for every 20 anions, and up to as many empty ones that are spread over fewer than ten atoms. The optical permittivity is from r²SCAN in VASP.", "check_against_measurements": {"summary": "Barriers for holes were compared with 18 photoemission values from three groups, mostly of simple oxides on GaN. A change of insulator within one group's values was 0.63 eV off, against 1.03 eV for predicting no change, but among the metal oxides alone it was hardly better than predicting no change. Barriers for electrons failed the same check (1.6 eV off, no better than no change), and oxynitrides, the interface's own dipole and the other properties are unchecked.", "properties": {"barrier for holes": {"bar": "missed, with an error in a change of 0.63 eV, where 0.5 was allowed and predicting no change gives 1.03", "least_change_taken_as_resolved": "0.65 eV"}}, "failed": {"barrier for electrons": "an error in a change of 1.63 eV, against a bar of 0.50 and 1.60 for predicting no change"}}, "known_limit": "Against 12 measured cases on GaN and SiC, ten of this method's conduction edges were within about 0.8 eV, as often high as low. MgO's was about 3 eV too low, and that of an oxide of Al and Ti 1.5 eV too high. So a change in the barrier for electrons between insulators was no better than predicting none. Where our DFT code holds a lanthanide's 4f shell in the core, it uses pslibrary's PAW files with an added f projector. That projector was set by agreement with VASP, so a repeat in VASP isn't wholly independent.", "caveats": ["The learned potential treated Ho as Y. DFT has Ho with its 4f shell in the core, so the edges leave out any 4f levels.", "By our own rule, a cell is partly crystallised if its cations' strongest Bragg peak is over half a perfect crystal's. Glassy ones have 0.15 to 0.4 of it, and some lie between.", "The hybrid's gaps of these glasses can miss those of real films by about 2 eV either way. Silica's is 9.9 eV against a measured 8.9 (Afanas'ev and Stesmans, 2000), and MgO's barriers on GaN are 2.3 eV for holes and 0.1 for electrons, against a measured 1.2 and 2.8 (Supardan and colleagues, 2019)."], "quench_ps": 13.8, "partly_crystallised": false, "density_g_cm3": 8.182, "optical_permittivity_zz": 4.35, "gap_ev": {"r2scan": 2.913, "hse06": 3.696, "dielectric_dependent_pbe0": 4.262, "dielectric_dependent_pbe0_with_vibrations": 3.993}, "cations": {"Ho": {"anions_around": 5.838, "median_bond_angstrom": 2.277}, "Zr": {"anions_around": 5.75, "median_bond_angstrom": 2.124}}, "largest_force_left_ev_angstrom": 0.06, "structure_from_learned_potential": {"lattice_angstrom": [[11.589, 0.0, 0.0], [0.0, 11.589, 0.0], [0.0, 0.0, 11.589]], "sites_fractional": [["O", 0.8579, 0.6529, 0.99], ["Ho", 0.1009, 0.3311, 0.4921], ["Ho", 0.5163, 0.8543, 0.7336], ["O", 0.7485, 0.4913, 0.4805], ["N", 0.2317, 0.656, 0.6556], ["Zr", 0.9505, 0.075, 0.4792], ["O", 0.3657, 0.1415, 0.7121], ["Ho", 0.9015, 0.063, 0.1834], ["Zr", 0.2101, 0.7805, 0.8092], ["O", 0.3581, 0.8845, 0.5697], ["Ho", 0.7294, 0.0924, 0.6645], ["O", 0.5163, 0.5666, 0.4564], ["O", 0.6171, 0.254, 0.7027], ["O", 0.4511, 0.4716, 0.2448], ["N", 0.0689, 0.959, 0.1759], ["Ho", 0.2856, 0.3027, 0.7617], ["O", 0.5846, 0.0157, 0.2836], ["O", 0.0148, 0.1802, 0.3431], ["Ho", 0.9545, 0.8458, 0.6881], ["O", 0.8021, 0.1905, 0.4965], ["O", 0.3207, 0.9907, 0.0395], ["Ho", 0.1675, 0.5751, 0.2811], ["O", 0.0302, 0.453, 0.3471], ["O", 0.071, 0.6971, 0.4341], ["Ho", 0.9901, 0.2565, 0.8627], ["O", 0.5844, 0.0559, 0.0239], ["O", 0.9655, 0.4305, 0.5831], ["N", 0.209, 0.2042, 0.1826], ["Ho", 0.7821, 0.3045, 0.0767], ["Ho", 0.9875, 0.8208, 0.3121], ["Ho", 0.2696, 0.3163, 0.0387], ["Ho", 0.4522, 0.959, 0.4222], ["O", 0.437, 0.2526, 0.1299], ["O", 0.4318, 0.394, 0.6525], ["O", 0.4086, 0.3377, 0.9009], ["O", 0.7262, 0.4946, 0.7465], ["O", 0.6485, 0.7421, 0.6666], ["Ho", 0.5624, 0.422, 0.795], ["O", 0.3334, 0.9322, 0.2719], ["O", 0.5913, 0.0627, 0.5215], ["O", 0.2979, 0.6701, 0.4048], ["Ho", 0.615, 0.436, 0.3544], ["Ho", 0.4483, 0.0629, 0.1478], ["O", 0.0823, 0.6717, 0.864], ["Ho", 0.0304, 0.5487, 0.0127], ["Ho", 0.3628, 0.2922, 0.31], ["Ho", 0.9706, 0.8162, 0.0136], ["O", 0.8443, 0.981, 0.3503], ["Ho", 0.479, 0.2157, 0.5689], ["Ho", 0.1831, 0.0599, 0.312], ["O", 0.869, 0.9793, 0.6003], ["Ho", 0.0652, 0.5443, 0.7114], ["O", 0.6246, 0.7818, 0.8941], ["O", 0.6381, 0.3091, 0.9514], ["Ho", 0.5238, 0.4127, 0.073], ["Ho", 0.787, 0.6033, 0.1585], ["O", 0.8549, 0.2188, 0.7407], ["N", 0.1767, 0.2214, 0.9], ["O", 0.1905, 0.4105, 0.64], ["N", 0.5516, 0.2664, 0.3916], ["Ho", 0.6655, 0.6731, 0.4998], ["Ho", 0.2329, 0.0465, 0.6077], ["O", 0.9103, 0.6659, 0.6523], ["Ho", 0.3377, 0.5195, 0.5449], ["N", 0.144, 0.8791, 0.6797], ["Ho", 0.1498, 0.0705, 0.0206], ["O", 0.5639, 0.7969, 0.3935], ["Ho", 0.7957, 0.3612, 0.6294], ["Ho", 0.2326, 0.8381, 0.1257], ["Zr", 0.676, 0.1442, 0.3726], ["Ho", 0.6984, 0.8543, 0.2666], ["Ho", 0.5309, 0.1589, 0.8743], ["Ho", 0.0381, 0.3162, 0.2014], ["N", 0.8146, 0.7027, 0.3364], ["O", 0.7637, 0.1996, 0.2304], ["N", 0.6126, 0.0081, 0.788], ["Zr", 0.2098, 0.7732, 0.5332], ["Ho", 0.7078, 0.9371, 0.9419], ["O", 0.077, 0.1574, 0.5776], ["N", 0.947, 0.1963, 0.0455], ["Ho", 0.9222, 0.5715, 0.4546], ["N", 0.3252, 0.1312, 0.446], ["N", 0.0646, 0.7012, 0.1609], ["O", 0.9075, 0.4445, 0.1171], ["O", 0.5336, 0.5455, 0.9396], ["Ho", 0.7638, 0.6682, 0.8097], ["O", 0.8168, 0.9048, 0.1079], ["O", 0.1386, 0.88, 0.9477], ["O", 0.38, 0.7855, 0.8544], ["O", 0.082, 0.9485, 0.4444], ["Ho", 0.4884, 0.709, 0.9995], ["O", 0.2563, 0.4165, 0.4058], ["O", 0.1604, 0.4515, 0.1219], ["Ho", 0.4539, 0.6658, 0.2935], ["O", 0.8643, 0.8555, 0.8502], ["O", 0.3499, 0.6913, 0.136], ["O", 0.6805, 0.4463, 0.1737], ["O", 0.0162, 0.4392, 0.858], ["O", 0.6103, 0.7136, 0.1597]]}, "structure_after_r2scan": {"lattice_angstrom": [[11.365, -0.094, -0.222], [-0.094, 11.506, -0.328], [-0.222, -0.328, 11.458]], "sites_fractional": [["O", 0.8573, 0.6466, 0.9914], ["Ho", 0.0978, 0.3279, 0.4829], ["Ho", 0.5084, 0.8586, 0.7382], ["O", 0.7479, 0.4877, 0.4773], ["N", 0.2298, 0.6582, 0.6551], ["Zr", 0.9546, 0.0716, 0.4866], ["O", 0.3697, 0.1589, 0.7157], ["Ho", 0.9025, 0.0571, 0.1886], ["Zr", 0.2067, 0.7795, 0.8101], ["O", 0.3645, 0.8902, 0.5791], ["Ho", 0.7295, 0.0961, 0.6626], ["O", 0.5199, 0.5641, 0.457], ["O", 0.6166, 0.2566, 0.7027], ["O", 0.4456, 0.4715, 0.2425], ["N", 0.0656, 0.9514, 0.1736], ["Ho", 0.2707, 0.3181, 0.7631], ["O", 0.5801, 0.0057, 0.278], ["O", 0.0165, 0.1734, 0.3452], ["Ho", 0.948, 0.8406, 0.693], ["O", 0.806, 0.1911, 0.5015], ["O", 0.3361, 0.9824, 0.0705], ["Ho", 0.1623, 0.5686, 0.2855], ["O", 0.0223, 0.4465, 0.3405], ["O", 0.0737, 0.6934, 0.4253], ["Ho", 0.9943, 0.2526, 0.8727], ["O", 0.6149, 0.101, 0.0217], ["O", 0.9652, 0.4275, 0.5768], ["N", 0.2083, 0.2032, 0.1834], ["Ho", 0.7611, 0.2819, 0.0698], ["Ho", 0.9903, 0.814, 0.3095], ["Ho", 0.2625, 0.3186, 0.036], ["Ho", 0.4498, 0.954, 0.4241], ["O", 0.4368, 0.2665, 0.113], ["O", 0.4292, 0.3965, 0.6509], ["O", 0.3879, 0.3861, 0.9042], ["O", 0.7293, 0.5005, 0.7414], ["O", 0.6317, 0.7348, 0.6802], ["Ho", 0.5654, 0.4296, 0.7911], ["O", 0.3054, 0.8949, 0.3039], ["O", 0.5918, 0.0687, 0.5184], ["O", 0.3007, 0.6613, 0.4098], ["Ho", 0.6135, 0.4316, 0.347], ["Ho", 0.4777, 0.0865, 0.1389], ["O", 0.0698, 0.6727, 0.8599], ["Ho", 0.0296, 0.5442, 0.009], ["Ho", 0.3569, 0.2949, 0.3011], ["Ho", 0.9704, 0.8125, 0.0172], ["O", 0.8427, 0.978, 0.3533], ["Ho", 0.4741, 0.2221, 0.563], ["Ho", 0.1839, 0.0548, 0.3136], ["O", 0.872, 0.9798, 0.6068], ["Ho", 0.0672, 0.5416, 0.7073], ["O", 0.6192, 0.8119, 0.9113], ["O", 0.6221, 0.3252, 0.941], ["Ho", 0.515, 0.4362, 0.0636], ["Ho", 0.7852, 0.5922, 0.1525], ["O", 0.8568, 0.2287, 0.7438], ["N", 0.1822, 0.2006, 0.8978], ["O", 0.1937, 0.4184, 0.6285], ["N", 0.5479, 0.2617, 0.3826], ["Ho", 0.6706, 0.67, 0.5119], ["Ho", 0.2343, 0.05, 0.6132], ["O", 0.9101, 0.667, 0.627], ["Ho", 0.3382, 0.5222, 0.5449], ["N", 0.1431, 0.8818, 0.6838], ["Ho", 0.1601, 0.0603, 0.0258], ["O", 0.5709, 0.7953, 0.403], ["Ho", 0.797, 0.3635, 0.6249], ["Ho", 0.2344, 0.826, 0.1344], ["Zr", 0.6774, 0.1414, 0.3732], ["Ho", 0.7006, 0.8444, 0.2714], ["Ho", 0.5277, 0.1685, 0.856], ["Ho", 0.0297, 0.3089, 0.1939], ["N", 0.8199, 0.6968, 0.3299], ["O", 0.7653, 0.1995, 0.2362], ["N", 0.6147, 0.0162, 0.7856], ["Zr", 0.2105, 0.7755, 0.5337], ["Ho", 0.7229, 0.962, 0.9401], ["O", 0.0838, 0.1665, 0.586], ["N", 0.9357, 0.1767, 0.0409], ["Ho", 0.9204, 0.5705, 0.4508], ["N", 0.3252, 0.1266, 0.4493], ["N", 0.0667, 0.6936, 0.159], ["O", 0.9015, 0.4264, 0.0877], ["O", 0.5759, 0.5719, 0.932], ["Ho", 0.737, 0.6721, 0.8364], ["O", 0.8114, 0.8977, 0.1107], ["O", 0.1423, 0.8759, 0.9549], ["O", 0.3796, 0.7892, 0.8578], ["O", 0.0869, 0.95, 0.4501], ["Ho", 0.4916, 0.7211, 0.0033], ["O", 0.2526, 0.4143, 0.3996], ["O", 0.1495, 0.4436, 0.1242], ["Ho", 0.4523, 0.6632, 0.2985], ["O", 0.8591, 0.8485, 0.8544], ["O", 0.3554, 0.6812, 0.1285], ["O", 0.6786, 0.4361, 0.1697], ["O", 0.0739, 0.4259, 0.8544], ["O", 0.6098, 0.6984, 0.1644]]}, "run_times": ["r²SCAN and HSE06 on the channel's crystal in our DFT code (4 atoms): 11 s on 16 vCPUs (Intel Xeon).", "melt, quench and vibrations of the glass with PET-MAD, 6 runs (99 atoms): 1,332 to 1,578 s each on 4 vCPUs (AMD EPYC).", "r²SCAN relaxation of the glass in our DFT code, 6 runs (99 atoms): 191 to 826 s each on 16 vCPUs (Intel Xeon).", "levels of the glass in our DFT code, once with HSE06 and twice with dielectric-dependent PBE0, 6 runs (99 atoms): 366 to 598 s each on 16 vCPUs (Intel Xeon).", "melt and quench of the insulator on the channel with PET-MAD, 10 runs (282 atoms): 505 to 1,393 s each on 16 vCPUs (AMD EPYC, Intel Xeon).", "r²SCAN relaxation of the stack in our DFT code, 10 runs (372 atoms): 559 to 1,793 s each on 16 vCPUs (Intel Xeon)."]}